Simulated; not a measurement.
{"formula": "Ta6Mo5Ga", "space_group": "Immm", "property": "Bader charges", "method": {"name": "r²SCAN, with Bader's analysis of the density", "program": "our DFT code", "known_error": "In our tests on over 100 crystals, our DFT code's and VASP's mean charges of an element differed by 0.01 e in the median, and by about 0.3 e at most, in perchlorates, where our DFT code's match a calculation with all the electrons."}, "notes": ["Sites are numbered by element in the order of the structure's list, and are given only where an element's atoms differ by 0.05 e or more.", "A Bader charge is not an oxidation state: in a salt it's usually smaller, and in an alloy it also counts how the atoms share the space.", "Our own script averages the atoms' charges, and gives any maximum of the density on a bond between two like atoms of a non-metal or metalloid to those atoms.", "Electrons between the atoms, as in an electride, count as an atom's unless the density has a maximum there.", "The values leave out spin–orbit coupling."], "values": {"mean_charges_e": {"Ta": 0.6, "Mo": -0.6, "Ga": -0.64}, "charges_of_unlike_sites_e": {"Mo1": -0.68, "Mo2": -0.53, "Mo3": -0.63}, "mean_basin_volumes_Å3": {"Ta": 15.6, "Mo": 17.9, "Ga": 16.4}}, "structure": {"cell": {"a": 4.529, "b": 6.458, "c": 13.648}, "sites": [["Ta", "4g", 0, 0.2408, 0], ["Ta", "8l", 0, 0.2534, 0.3315], ["Mo", "2b", 0, 0.5, 0.5], ["Mo", "4i", 0, 0, 0.1682], ["Mo", "4j", 0.5, 0, 0.3397], ["Ga", "2c", 0.5, 0.5, 0]], "relaxed_in": "r²SCAN", "starting_structure": "a calculated one from the Alexandria database"}, "ground_state": {"method": "r²SCAN", "program": "our DFT code", "energy_above_hull_meV_per_atom": 34, "magnetic_order": "none"}, "run_times": {"this_property": ["Our DFT code, r²SCAN single point with Bader charges (12 atoms, 480 k-points): 23 s on 16 vCPUs (AMD EPYC)."]}}